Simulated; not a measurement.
{"title": "On amorphous HfO₂ with 6.7 F per nm², SiBr₄ hands one Br to one Hf atom, and leaves with one of the surface's halogen atoms", "sort": "barrier of a ligand exchange", "process": "A model of a step in thermal atomic layer etching. Materials and reagents are varied systematically, so this pair needn't be a known or workable etch.", "equation": "F* + SiBr₄ → Br* + SiFBr₃", "notation": "A star marks what is bound to the surface. Each gas is the one written molecule, though some would condense or form dimers, as those of Al and Ga do strongly.", "surface": "amorphous HfO₂ with 6.7 F per nm². The reacting atom is one of the top Hf atoms, chosen for its bonds to F. It starts with 5 F and 1 O as neighbours, of which 1 F is terminal. Only paths that hand the ligand to that atom were searched. A deeper search found a form 0.21 eV lower in r²SCAN+rVV10, from which no path was sought.", "series": [{"series": "On fluorides and fluorinated surfaces, SiBr₄ hands one Br to a metal atom, and leaves with one of the surface's halogen atoms", "what_changes": "the surface", "here": "amorphous HfO₂ with 6.7 F per nm²"}, {"series": "On amorphous HfO₂ with 6.7 F per nm², a reagent hands one Br to one Hf atom, and leaves with one of the surface's halogen atoms", "what_changes": "the reagent", "here": "SiBr₄"}, {"series": "On amorphous HfO₂ with 6.7 F per nm², SiL₄ hands one L to one Hf atom, and leaves with one of the surface's halogen atoms", "what_changes": "the ligand L", "here": "Br"}], "method": {"slab": "The slab was cut from a glass that the learned potential PET-MAD-S 1.6 quenched from the melt, and that r²SCAN+rVV10 relaxed to zero stress. Its lower part is held, and carries three split water molecules. That potential placed the water, and annealed the slab, and r²SCAN+rVV10 then chose among several forms. The top's F atoms took the places of the hydroxyls from four split water molecules. For this record DFT relaxed all but the 49 held atoms of the slab's 97 (Hf₂₈H₆O₅₅F₈), in a periodic cell of 11.05 by 10.82 Å at 92° (1.19 nm²) that is 30 Å high.", "dft": "Plane-wave PAW DFT, with a cutoff of 570 eV (around which the plane waves fade out), the Γ point alone, Gaussian smearing of 0.02 eV and a dipole correction. Each gas is one molecule in a box, at the same cutoff. Structures were converged on r²SCAN+rVV10's own forces, to 0.03 eV/Å unless a doubt says otherwise, by our optimiser, in which a learned potential only chooses the next point. Each energy is then a single point with a search for lower electronic states, magnetic ones included. The values in HSE06-D3(BJ), rev-vdW-DF2, RPBE and ωB97M-V are such single points on r²SCAN+rVV10's structures, and not those methods' own minima or saddles. RPBE has no dispersion term, so can put a state that dispersion binds, as it does a large adsorbed molecule, far too high.", "search": "Paths were searched with the potential PET-MAD (PET-MAD-S 1.6, learned from r²SCAN without spin), with D3(BJ) added. From 44 choices of reacting atoms it relaxed 224 poses with the bonds half made, tried to climb from 34 of them to saddles, and drove the bonds from 20 other starts, and found 33 paths, repeats included. The choices were of these sorts: Si goes to a terminal F of the same Hf atom; Si goes to a bridging F of the same Hf atom; Si goes to a bridging F that isn't bonded to that Hf atom. 7 of the lowest paths were then tried in DFT. The record gives one that runs downhill from the gas if there is one, and otherwise the lowest, preferring those without side reactions. Each saddle has a negative curvature in DFT, and was followed down on both sides. A lower path, or another reaction altogether, may exist. Any barrier between the gas and the path's start wasn't searched for in DFT. Where a path's products lie above its saddle, it was ranked mostly by their energy in the potential. The potential also searched for deeper bound states, from about 30 starts in which the ligand had already passed. In r²SCAN+rVV10, none had a rise to the products over 0.1 eV above the path's largest.", "zero_point_terms": "They are harmonic, from the vibrations of 12 atoms at and around the reacting bonds, with all the others held.", "warnings": "The optimiser's points go through the program's interface for dynamics, which can warn of a trajectory's energy whenever the search jumps to an unrelated structure. A real change of electronic state at a given structure shows against its single point, and is then listed as a doubt."}, "known_errors": ["This sort missed our check against the temperatures at which chlorosilanes begin to exchange Cl for F on fluoride powders, which tests only an order. Over 14 cases, the path's highest point over the free reagent in r²SCAN+rVV10 put 16 of 22 like pairs (73%) in the measured order, where the mark was 75% and chance gives 50%. No other reagent or sort of surface was tested. Si(CH₃)₄, which doesn't react, lay above SiCl₄ on 5 of the 5 fluorides that have both values, where the mark was 5 of 6. No single step's measured barrier was found.", "A search with twice the effort and another seed led DFT to a highest saddle or a product over 0.1 eV lower in 8 of 28 repeated cases (by up to 1.19 eV), and to another sort of outcome in 3. On bare oxides alone, it found a lower one in 4 of 7. A finer k-mesh changed 14 cases' energies by 0.003 eV on average (0.4% of their mean size), and by at most 0.01.", "Molecules and crystals passed our check of the changes between like cases, against measured or tabulated enthalpies, which include the vibrations that these energies lack. r²SCAN+rVV10's mean errors, with their shares of the enthalpies' mean size, were 0.17 eV (5%) for 19 sublimations of halides, 0.10 eV (9%) for 13 gaseous dimers and adducts, 0.31 eV (33%) for 9 gas reactions that each exchange two to four F for Cl (half of it from InF₃ alone) and 0.33 eV (35%) for 4 reactions that form gaseous acetylacetonates. In the first two groups its values mostly lie above the enthalpies. On r²SCAN+rVV10's structures the four shares were 4, 8, 50 and 52% in HSE06-D3(BJ); 11, 10, 39 and 46% in rev-vdW-DF2; 43, 42, 41 and 53% in RPBE; 4, 5, 35 and 24% in ωB97M-V.", "Energies are electronic ones, extrapolated to no smearing, with no zero-point, thermal or entropy terms and no spin–orbit coupling. They hold for this slab and coverage, and the slab's size wasn't varied for this case."], "doubts": ["This is one patch of 1.2 nm² of one glass, whose sites differ from each other and from other patches'.", "Some of these results are doubtful; see the notes after them."], "reacting_bonds": {"site_and_mechanism": "Si goes to a terminal F of the same Hf atom", "bonds_to_form": ["Br101–Hf55", "Si98–F97"], "bonds_to_break": ["Si98–Br101"], "bonds_free_to_break_or_stay": ["F97–Hf55"]}, "outcome": "One saddle was found on the path.", "values": [{"quantity": "barrier", "definition": "The energy of the saddle less that of the adsorbed complex. The path itself starts 0.35 eV above the latter, and no barrier between those two was calculated.", "eV": {"r²SCAN+rVV10": 0.84, "HSE06-D3(BJ)": 0.94, "rev-vdW-DF2": 0.85, "RPBE": 0.76, "ωB97M-V": 0.86}, "agreement": "The slab's 4 methods with dispersion span 0.10 eV, or 12% of r²SCAN+rVV10's value.", "zero_point_term_to_add_eV": {"r²SCAN+rVV10": 0.0}}, {"quantity": "saddle's energy from the gas", "definition": "The energy of the saddle less that of the reactants apart. It's negative where the saddle lies below the gas's level.", "eV": {"r²SCAN+rVV10": 0.05, "HSE06-D3(BJ)": -0.03, "rev-vdW-DF2": 0.25, "RPBE": 1.13, "ωB97M-V": 0.03}, "agreement": "The slab's 4 methods with dispersion lie on both sides of zero, and span 0.28 eV. RPBE, without dispersion, has the same sign as r²SCAN+rVV10.", "zero_point_term_to_add_eV": {"r²SCAN+rVV10": 0.01}}, {"quantity": "reverse barrier", "definition": "The energy of the saddle less that of the path's end.", "eV": {"r²SCAN+rVV10": 0.94, "HSE06-D3(BJ)": 1.1, "rev-vdW-DF2": 0.9, "RPBE": 0.89, "ωB97M-V": 0.99}, "agreement": "The slab's 4 methods with dispersion span 0.20 eV, or 21% of r²SCAN+rVV10's value.", "zero_point_term_to_add_eV": {"r²SCAN+rVV10": -0.01}}, {"quantity": "largest rise", "definition": "Each method's own largest rise from one state to a later one, between the reactants and the products, among the states that it calculated. In r²SCAN+rVV10 it's from the adsorbed complex to the saddle.", "eV": {"r²SCAN+rVV10": 0.84, "HSE06-D3(BJ)": 0.94, "rev-vdW-DF2": 0.85, "RPBE": 1.13, "ωB97M-V": 0.86}, "agreement": "The slab's 4 methods with dispersion span 0.10 eV, or 12% of r²SCAN+rVV10's value.", "zero_point_term_to_add_eV": {"r²SCAN+rVV10": 0.0}}, {"quantity": "adsorption energy", "definition": "The energy of the adsorbed complex less that of the reactants apart. It's negative where the gas binds, before it reacts. Only places near the reacting sites were searched.", "eV": {"r²SCAN+rVV10": -0.79, "HSE06-D3(BJ)": -0.96, "rev-vdW-DF2": -0.59, "RPBE": 0.37, "ωB97M-V": -0.83}, "agreement": "The slab's 4 methods with dispersion agree on the sign, and span 0.37 eV, or 47% of r²SCAN+rVV10's value. RPBE, without dispersion, has the opposite sign to r²SCAN+rVV10.", "zero_point_term_to_add_eV": {"r²SCAN+rVV10": 0.01}}, {"quantity": "reaction energy", "definition": "The energy of the products apart less that of the reactants apart. It's negative where the step releases energy. The surface after was relaxed from this path's end, and may not be in its lowest form.", "eV": {"r²SCAN+rVV10": -0.3, "HSE06-D3(BJ)": -0.3, "rev-vdW-DF2": -0.2, "RPBE": -0.13, "ωB97M-V": -0.31}, "agreement": "The slab's 4 methods with dispersion agree on the sign, and span 0.11 eV, or 37% of r²SCAN+rVV10's value. RPBE, without dispersion, has the same sign as r²SCAN+rVV10.", "zero_point_term_to_add_eV": {"r²SCAN+rVV10": 0.01}}, {"quantity": "reaction energy before anything leaves", "definition": "The energy of the path's end less that of the reactants apart.", "eV": {"r²SCAN+rVV10": -0.89, "HSE06-D3(BJ)": -1.12, "rev-vdW-DF2": -0.65, "RPBE": 0.24, "ωB97M-V": -0.96}, "agreement": "The slab's 4 methods with dispersion agree on the sign, and span 0.47 eV, or 53% of r²SCAN+rVV10's value. RPBE, without dispersion, has the opposite sign to r²SCAN+rVV10.", "zero_point_term_to_add_eV": {"r²SCAN+rVV10": 0.02}}, {"quantity": "desorption energy of what leaves", "definition": "The energy of the products apart less that of the path's end. It includes the surface's relaxation afterwards, and no barrier to it was searched for.", "eV": {"r²SCAN+rVV10": 0.59, "HSE06-D3(BJ)": 0.82, "rev-vdW-DF2": 0.45, "RPBE": -0.38, "ωB97M-V": 0.65}, "agreement": "The slab's 4 methods with dispersion agree on the sign, and span 0.37 eV, or 63% of r²SCAN+rVV10's value. RPBE, without dispersion, has the opposite sign to r²SCAN+rVV10.", "zero_point_term_to_add_eV": {"r²SCAN+rVV10": -0.01}}, {"quantity": "reaction energy once the surface has settled", "definition": "The same equation's energy, with the surface after in the lowest form that a separate search found for the ligand on that atom. It was relaxed by DFT, at a cutoff of 570 eV throughout, and no path to it was calculated. This record's doubts don't cover that form. It counts from the lower form of the starting surface, and not from the path's own. Any moves count from a rebuilt surface, 0.21 eV below the prepared one in r²SCAN+rVV10, in which the Hf atom has 5 F and 1 O as neighbours. An O and an F beside that atom have traded sites.", "eV": {"r²SCAN+rVV10": -0.38, "rev-vdW-DF2": -0.32, "RPBE": -0.2, "HSE06-D3(BJ)": -0.46, "ωB97M-V": -0.39}, "agreement": "The slab's 4 methods with dispersion agree on the sign, and span 0.14 eV, or 37% of r²SCAN+rVV10's value. RPBE, without dispersion, has the same sign as r²SCAN+rVV10."}], "rate_constants": {"about": "log₁₀ of rates in s⁻¹ over one saddle at one site, by harmonic transition-state theory. Each takes its method's energies, and r²SCAN+rVV10's quantum vibrations of the atoms that the zero-point terms cover, with those under 50 cm⁻¹ raised to that. The spread is that of the methods with dispersion. It isn't the whole error, since tunnelling, other paths, anharmonic motion and the other atoms' entropy are left out. None is given where a barrier is too low for the theory, or from a molecule that the method binds by under 3kT. They haven't been checked against measurements, and aren't rates of growth or etching.", "tables": [{"of": "From the gas over the saddle. It's for a free site and an ideal gas at 1 Torr, and holds while adsorbed molecules mostly desorb again. None is given where they would mostly fill the site.", "rates": [{"celsius": 150, "log10_per_second": {"r²SCAN+rVV10": -1.7, "HSE06-D3(BJ)": -0.8, "rev-vdW-DF2": -4.2, "RPBE": -14.6, "ωB97M-V": -1.5}, "spread_in_decades": 3.4}, {"celsius": 250, "log10_per_second": {"r²SCAN+rVV10": -1.4, "HSE06-D3(BJ)": -0.7, "rev-vdW-DF2": -3.4, "RPBE": -11.9, "ωB97M-V": -1.3}, "spread_in_decades": 2.7}, {"celsius": 350, "log10_per_second": {"r²SCAN+rVV10": -1.2, "HSE06-D3(BJ)": -0.6, "rev-vdW-DF2": -2.9, "RPBE": -10.0, "ωB97M-V": -1.1}, "spread_in_decades": 2.3}]}, {"of": "From the adsorbed complex over the saddle. The molecule can desorb instead, so this doesn't rank gases by how readily they react.", "rates": [{"celsius": 150, "log10_per_second": {"r²SCAN+rVV10": 1.6, "HSE06-D3(BJ)": 0.5, "rev-vdW-DF2": 1.5, "RPBE": null, "ωB97M-V": 1.4}, "spread_in_decades": 1.1}, {"celsius": 250, "log10_per_second": {"r²SCAN+rVV10": 3.5, "HSE06-D3(BJ)": 2.6, "rev-vdW-DF2": 3.5, "RPBE": null, "ωB97M-V": 3.3}, "spread_in_decades": 0.9}, {"celsius": 350, "log10_per_second": {"r²SCAN+rVV10": 4.8, "HSE06-D3(BJ)": 4.0, "rev-vdW-DF2": 4.8, "RPBE": null, "ωB97M-V": 4.6}, "spread_in_decades": 0.8}]}, {"of": "Backwards from the path's end over the saddle. The molecule can desorb instead, so this doesn't rank gases by how readily they react.", "rates": [{"celsius": 150, "log10_per_second": {"r²SCAN+rVV10": 0.3, "HSE06-D3(BJ)": -1.6, "rev-vdW-DF2": 0.7, "RPBE": null, "ωB97M-V": -0.3}, "spread_in_decades": 2.3}, {"celsius": 250, "log10_per_second": {"r²SCAN+rVV10": 2.4, "HSE06-D3(BJ)": 0.9, "rev-vdW-DF2": 2.7, "RPBE": null, "ωB97M-V": 1.9}, "spread_in_decades": 1.8}, {"celsius": 350, "log10_per_second": {"r²SCAN+rVV10": 3.8, "HSE06-D3(BJ)": 2.5, "rev-vdW-DF2": 4.1, "RPBE": null, "ωB97M-V": 3.4}, "spread_in_decades": 1.6}]}]}, "notes": ["Where two minima follow each other on the path, the saddle between them wasn't located. They can differ in conformation or in bonding."], "states": {"about": "All of these are r²SCAN+rVV10's, unless a key names another method. An atom's number is its place in the cell, and a bonded neighbour is any atom within about 1.3 times the sum of the covalent radii, which at a saddle can be a mere contact. Energies count from the surface before the step, with any arriving gas far away. An imaginary wavenumber is from DFT's curvature along a direction that the optimiser's model gave, so its size is a lower limit. A slab's gap and edges are those of the whole thin slab at its k-points, surface states and underside included, so they aren't the material's own. Where a molecule has no bound empty level, its LUMO is a state of its box. The dipole is the whole cell's, and is positive where its positive end is on top.", "in_order": [{"state": "the surface before the step", "is": "a minimum", "lengths_Å": {"F97–Hf55": 1.89}, "bonded_neighbours_Å": {"Hf55": "F97 1.89, F72 2.06, F96 2.09, F70 2.15, F94 2.16, O81 1.96", "F97": "Hf55 1.89"}, "bader_charges_e": {"Hf55": 2.81, "F97": -0.69}, "gap_eV": {"r²SCAN+rVV10": 4.34, "HSE06-D3(BJ)": 5.45}, "band_edges_from_the_vacuum_eV": {"r²SCAN+rVV10": {"highest_filled": -7.09, "lowest_empty": -2.74}, "HSE06-D3(BJ)": {"highest_filled": -7.78, "lowest_empty": -2.34}}, "dipole_e_Å": -0.4}, {"state": "the arriving gas", "is": "a molecule of SiBr₄", "lengths_Å": {"Si98–Br101": 2.19}, "bonded_neighbours_Å": {"Si98": "Br101 2.19, Br100 2.19, Br99 2.19, Br102 2.19", "Br101": "Si98 2.19"}, "bader_charges_e": {"Si98": 2.72, "Br101": -0.68}, "homo_lumo_gap_eV": {"r²SCAN+rVV10": 5.37, "HSE06-D3(BJ)": 6.11}}, {"state": "the adsorbed complex", "is": "a minimum off the path, the lowest that was found with the gas whole, which may lie at another site", "energy_eV": -0.79, "lengths_Å": {"Si98–Br101": 2.19, "Br100–Hf74": 3.18, "Br99–Hf73": 3.19}, "bonded_neighbours_Å": {"Hf73": "O59 1.94, O63 2.04, O76 2.10, O66 2.17, O67 2.43, F77 2.05, Br99 3.19", "Hf74": "O51 1.97, O58 2.02, O66 2.03, F82 2.18, F72 2.21, F95 2.25, F77 2.42, Br100 3.18", "Si98": "Br102 2.18, Br101 2.19, Br100 2.21, Br99 2.22", "Br99": "Si98 2.22, Hf73 3.19", "Br100": "Si98 2.21, Hf74 3.18", "Br101": "Si98 2.19"}, "bader_charges_e": {"Hf73": 2.7, "Hf74": 2.76, "Si98": 2.71, "Br99": -0.67, "Br100": -0.63, "Br101": -0.66, "sum over the atoms from the gas": 0.09}, "gap_eV": {"r²SCAN+rVV10": 3.47, "HSE06-D3(BJ)": 4.42}, "dipole_e_Å": 0.04, "other_bonds_since_the_reactants": "Hf73–Br99 and Hf74–Br100 formed"}, {"state": "the path's start", "is": "a minimum", "energy_eV": -0.44, "lengths_Å": {"Br101–Hf55": 3.55, "Si98–F97": 3.56, "Si98–Br101": 2.22, "F97–Hf55": 1.9}}, {"state": "intermediate 1", "is": "a minimum", "energy_eV": -0.01, "lengths_Å": {"Br101–Hf55": 2.85, "Si98–F97": 1.91, "Si98–Br101": 2.36, "F97–Hf55": 2.06}}, {"state": "the saddle", "is": "a saddle", "energy_eV": 0.05, "lengths_Å": {"Br101–Hf55": 2.73, "Si98–F97": 1.74, "Si98–Br101": 2.57, "F97–Hf55": 2.18}, "angles_deg": {"Si98–Br101–Hf55": 83, "F97–Hf55–Br101": 67, "Br101–Si98–F97": 77, "Hf55–F97–Si98": 127}, "imaginary_wavenumber_per_cm": 30, "bonded_neighbours_Å": {"Hf55": "O81 1.93, F72 2.06, F96 2.08, F70 2.13, F94 2.15, F97 2.18, Br101 2.73", "F97": "Si98 1.74, Hf55 2.18", "Si98": "F97 1.74, Br102 2.20, Br99 2.25, Br100 2.26, Br101 2.57", "Br101": "Si98 2.57, Hf55 2.73"}, "bader_charges_e": {"Hf55": 2.77, "F97": -0.87, "Si98": 2.74, "Br101": -0.59}, "gap_eV": {"r²SCAN+rVV10": 3.81, "HSE06-D3(BJ)": 4.6}, "dipole_e_Å": -0.55}, {"state": "the path's end", "is": "a minimum", "energy_eV": -0.89, "lengths_Å": {"Br101–Hf55": 2.51, "Si98–F97": 1.57, "Si98–Br101": 4.81, "F97–Hf55": 4.08}, "bonded_neighbours_Å": {"Hf55": "O81 1.95, F72 2.05, F96 2.08, F70 2.14, F94 2.15, Br101 2.51", "F97": "Si98 1.57", "Si98": "F97 1.57, Br102 2.17, Br99 2.18, Br100 2.21", "Br101": "Hf55 2.51"}, "bader_charges_e": {"Hf55": 2.7, "F97": -0.87, "Si98": 2.93, "Br101": -0.6}, "gap_eV": {"r²SCAN+rVV10": 4.35, "HSE06-D3(BJ)": 5.42}, "dipole_e_Å": -0.3}, {"state": "the surface after the step", "is": "a minimum", "lengths_Å": {"Br101–Hf55": 2.51}, "bonded_neighbours_Å": {"Hf55": "O81 1.94, F72 2.06, F96 2.08, F70 2.14, F94 2.15, Br101 2.51", "Br101": "Hf55 2.51"}, "bader_charges_e": {"Hf55": 2.69, "Br101": -0.6}, "gap_eV": {"r²SCAN+rVV10": 4.35, "HSE06-D3(BJ)": 5.45}, "band_edges_from_the_vacuum_eV": {"r²SCAN+rVV10": {"highest_filled": -7.24, "lowest_empty": -2.89}, "HSE06-D3(BJ)": {"highest_filled": -7.92, "lowest_empty": -2.47}}, "dipole_e_Å": -0.49}, {"state": "the leaving gas", "is": "a molecule of SiBr₃F", "lengths_Å": {"Si98–F97": 1.58}, "bonded_neighbours_Å": {"F97": "Si98 1.58", "Si98": "F97 1.58, Br100 2.18, Br99 2.18, Br102 2.18"}, "bader_charges_e": {"F97": -0.86, "Si98": 2.94}, "homo_lumo_gap_eV": {"r²SCAN+rVV10": 5.86, "HSE06-D3(BJ)": 6.57}}]}, "structures": {"about": "Positions in Å of the reacting groups and the atoms that hold them, with the vacuum along +z. The minima and saddles are r²SCAN+rVV10's. The slab is periodic in its plane, so two bonded atoms may be printed a cell apart.", "the path's start": "Hf55 4.63 5.50 16.81; F70 6.76 5.52 16.88; F72 5.20 3.51 16.80; O81 3.32 5.16 15.40; F94 3.17 7.07 17.06; F96 5.46 7.08 15.70; F97 4.17 5.24 18.63; Si98 6.35 7.28 20.56; Br99 7.67 8.60 21.70; Br100 4.48 6.97 21.65; Br101 5.91 8.27 18.63; Br102 7.36 5.37 20.20", "the saddle": "Hf55 4.62 5.52 16.83; F70 6.75 5.40 16.78; F72 5.11 3.53 16.95; O81 3.39 5.25 15.38; F94 3.20 7.12 17.07; F96 5.51 7.12 15.83; F97 3.09 4.88 18.24; Si98 2.71 5.61 19.78; Br99 2.66 7.29 21.27; Br100 0.61 5.94 19.01; Br101 5.18 6.24 19.40; Br102 2.86 3.76 20.96", "the path's end": "Hf55 4.64 5.52 16.81; F70 6.78 5.56 16.89; F72 5.21 3.54 16.78; O81 3.32 5.17 15.43; F94 3.17 7.06 17.06; F96 5.46 7.11 15.77; F97 1.20 4.43 18.72; Si98 -0.13 3.66 19.06; Br99 -1.82 5.01 18.76; Br100 -0.29 1.96 17.67; Br101 4.37 5.34 19.30; Br102 -0.03 2.94 21.11"}, "notes_on_the_results": {"doubts": ["Intermediate 1 lies 0.42 eV above the path's start. No path up to it was converged, so a higher saddle may lie there.", "In the adsorbed complex, from which the barrier counts, the gas is bonded to Hf73 and Hf74 and not to the reacting site. It binds there by 0.79 eV in r²SCAN+rVV10, so much of that value may be its release, and not the reaction's own barrier."]}, "run_times": ["search for a molecule's low forms with the learned potential OrbMol-v2, 2 runs (5 atoms): 10 to 11 s each on 8 vCPUs (AMD EPYC, Intel Xeon).", "search for the step's paths with the learned potential PET-MAD and D3(BJ) (102 atoms): 3,785 s on 16 vCPUs (AMD EPYC).", "r²SCAN+rVV10 relaxation, with the learned potential PET-MAD choosing the steps, 14 runs (97 to 102 atoms): 49 to 105 s each on 16 vCPUs (AMD EPYC, AMD EPYC 9755, Intel Xeon).", "r²SCAN+rVV10 single point, with a search for lower electronic states, 18 runs (97 to 102 atoms): 104 to 447 s each on 16 vCPUs (AMD EPYC, AMD EPYC 9755, Intel Xeon, Intel Xeon Platinum 8259CL).", "r²SCAN+rVV10 relaxation of a molecule in the DFT code, with the learned potential PET-MAD choosing the steps, 3 runs (5 atoms): 20 to 35 s each on 8 vCPUs (AMD EPYC, Intel Xeon).", "r²SCAN+rVV10 single point of a molecule in the DFT code, with a search for lower electronic states, 5 runs (5 atoms): 17 to 41 s each on 8 vCPUs (AMD EPYC, Intel Xeon).", "r²SCAN+rVV10 search for saddles and their ends in the DFT code, with the learned potential PET-MAD choosing the steps (102 atoms): 1,534 s on 16 vCPUs (AMD EPYC).", "rev-vdW-DF2 single point of a molecule in the DFT code, with a search for lower electronic states, 4 runs (5 atoms): 20 to 42 s each on 8 vCPUs (AMD EPYC, Intel Xeon).", "RPBE single point of a molecule in the DFT code, with a search for lower electronic states, 4 runs (5 atoms): 7 to 19 s each on 8 vCPUs (AMD EPYC, Intel Xeon).", "HSE06-D3(BJ) single point of a molecule in the DFT code, with a search for lower electronic states, 2 runs (5 atoms): 27 to 36 s each on 8 vCPUs (AMD EPYC, Intel Xeon).", "ωB97M-V single point of a molecule in the DFT code, with a search for lower electronic states, 2 runs (5 atoms): 88 to 99 s each on 8 vCPUs (AMD EPYC, Intel Xeon).", "rev-vdW-DF2 single point, with a search for lower electronic states, 3 runs (97 atoms): 85 to 149 s each on 16 vCPUs (AMD EPYC, AMD EPYC 9755).", "RPBE single point, with a search for lower electronic states, 3 runs (97 atoms): 62 to 110 s each on 16 vCPUs (AMD EPYC, AMD EPYC 9755).", "HSE06-D3(BJ) single point, with a search for lower electronic states, 3 runs (97 atoms): 20 s each on one H100.", "ωB97M-V single point, with a search for lower electronic states, 3 runs (97 atoms): 49 to 63 s each on one H100.", "rev-vdW-DF2 single points on 4 structures in the DFT code, with a search for lower electronic states (102 atoms): 216 s on 16 vCPUs (AMD EPYC).", "RPBE single points on 4 structures in the DFT code, with a search for lower electronic states (102 atoms): 378 s on 16 vCPUs (Intel Xeon).", "HSE06-D3(BJ) single points on 4 structures in the DFT code, with a search for lower electronic states (102 atoms): 82 s on one H100.", "ωB97M-V single points on 4 structures in the DFT code, with a search for lower electronic states (102 atoms): 198 s on one H100.", "r²SCAN+rVV10 force constants by finite differences in the DFT code, 5 runs (97 to 102 atoms): 639 to 1,662 s each on 16 vCPUs (AMD EPYC, Intel Xeon).", "r²SCAN+rVV10 force constants by finite differences in the DFT code, 2 runs (5 atoms): 64 to 205 s each on 8 vCPUs (AMD EPYC, Intel Xeon).", "search for bound states with the learned potential PET-MAD and D3(BJ) (102 atoms): 460 s on 16 vCPUs (AMD EPYC).", "search for low forms with the learned potential PET-MAD and D3(BJ), 2 runs (92 to 97 atoms): 1,156 to 3,118 s each on 16 vCPUs (AMD EPYC).", "search for low forms with the learned potential PET-MAD and D3(BJ), 2 runs (92 to 97 atoms): 1,340 to 1,864 s each on 32 vCPUs (AMD EPYC, Intel Xeon).", "r²SCAN+rVV10 relaxation of a molecule in the DFT code, with the learned potential OrbMol-v2 choosing the steps, 2 runs (5 atoms): 16 to 17 s each on 16 vCPUs (AMD EPYC).", "HSE06-D3(BJ) single point of a molecule in the DFT code, with a search for lower electronic states, 2 runs (5 atoms): 11 s each on one H200.", "ωB97M-V single point of a molecule in the DFT code, with a search for lower electronic states (5 atoms): 17 s on one H100.", "ωB97M-V single point of a molecule in the DFT code, with a search for lower electronic states (5 atoms): 17 s on one H200."]}